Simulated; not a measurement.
{"formula": "La2Ni4GaAl", "space_group": "P-3m1", "property": "optical response and colour of a metal", "method": {"name": "r²SCAN", "program": "dft", "known_error": "In our tests on 21 metals, its reflectance near 633 nm missed the measured one by 4 percentage points in the median, but by 19 to 28 in copper, TiN and AuAl₂, and in an earlier test by 38 in VN."}, "notes": ["The spectrum is that of independent particles, without local fields or spin–orbit coupling. The free electrons' damping isn't calculated, but taken as 0.1 eV. The transitions between bands are smeared by 0.1 eV, and their lifetimes, which would smooth peaks and dips, are left out.", "A reflectance is a flat surface's at normal incidence, and the colour is that of its mirror reflection in daylight. They and ε are means over polarisations. The film is free-standing and has that mean ε, and the sunlight is AM1.5G. The sphere is far smaller than the wavelength, and a value for a range is a mean over photon energy.", "r²SCAN misplaces the f levels of La, so the transitions from or to them are unreliable.", "The lowest plasmon is taken as the first energy at which ε₁ rises through zero with an ε₂ under 2, or under 5 if that zero is sharp. The strongest peak of energy loss can lie far higher. Over 8 eV ε₁ often grazes zero, so the plasmon can be many eV wide, and another zero could have counted. Its energy hasn't been tested against measurement."], "values": {"unscreened_plasma_energy_of_free_electrons_eV": 4.41, "least_unscreened_plasma_energy_over_polarisations_eV": 3.39, "polarisation_of_plasmon_and_onset": "across c", "lowest_plasmon_eV": 12.55, "interband_onset_eV": null, "reflectance_percent": {"450 nm": 50, "550 nm": 54, "633 nm": 56, "650 nm": 55}, "permittivity_at_633_nm": {"ε1": -2.2, "ε2": 18}, "interband_ε2": {"0.5 eV": 48, "0.75 eV": 32, "1 eV": 25, "1.25 eV": 21, "1.5 eV": 18, "2 eV": 18, "3 eV": 11, "5 eV": 6.9}, "plasmonic_quality_−ε1/ε2_at_633_nm": 0.12, "colour_CIELAB": {"L*": 79, "a*": 0, "b*": 4, "C*": 4}, "sunlight_absorbed_by_an_opaque_piece_percent": 41, "daylight_through_a_10_nm_film_percent": 29, "width_of_hyperbolic_range_eV": 0.0, "absorption_of_a_small_sphere_in_water_um2_per_um3": {"400 to 700 nm": 19, "700 to 1350 nm": 6.3}, "mean_interband_ε2_from_800_to_2500_nm": 27}, "structure": {"cell": {"a": 4.19, "c": 9.654}, "sites": [["La", "2d", "1/3", "2/3", 0.2508], ["Ni", "2d", "1/3", "2/3", 0.5441], ["Ni", "2d", "1/3", "2/3", 0.9608], ["Ga", "1a", 0, 0, 0], ["Al", "1b", 0, 0, 0.5]], "relaxed_in": "r²SCAN", "starting_structure": "a calculated one from the Open Quantum Materials Database"}, "ground_state": {"method": "r²SCAN", "program": "dft", "energy_above_hull_meV_per_atom": 15, "magnetic_order": "none"}, "notes_on_the_results": {"notes": ["The free electrons' plasma energy is 4.41 eV (4.8 across c and 3.4 along c). The plasmon is given for light polarised across c, where the crystal conducts best. That polarisation's ε₁ first rises through zero at 7.26 eV, but with an ε₂ of 3.5 that is too damped to count as a plasmon. With such a loss a zero counts only if its width is under a fifth of its energy, and this one's width is 3.52 eV. The lowest zero that is sharp, or has little loss, is the plasmon at 12.55 eV.", "For light polarised across c, the ε₂ of the transitions between bands is already over 1 at 0.3 eV, the lowest energy that is looked at, so no onset is given. A clear window, in which it stays under 1 just above the plasmon, is looked for only where the plasmon lies under 5 eV.", "At 633 nm, by axis, ε is −5.6 + 18i across c and 4.7 + 19i along c. Depending on the polarisation, it reflects 59% across c and 50% along c, a contrast of 9 points.", "The absorption of a small sphere of it in water has no strong, clear peak between 0.5 and 5 eV, but rises to 75 μm² per μm³ by 5 eV. The sphere's plasmon needs ε₁ near −3.5 and a small ε₂.", "From 0.76 eV to 2.54 eV, ε₁ is negative for one polarisation and positive for another, and that is the widest of several such stretches. But to count as hyperbolic it has to be larger in size than ε₂ in both, and no such range is 0.05 eV wide. Within that stretch it comes nearest at 1.21 eV, where ε is −17 + 22i across c and 7.6 + 21i along c."]}, "run_times": {"this_property": ["r²SCAN single point with independent-particle optics (8 atoms, 540 k-points, 145 bands, k·p interpolation between the k-points): 99 s on 4 vCPUs (AMD EPYC)."]}}